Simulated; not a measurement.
{"material": "amorphous Sb₃₇Se₆₃", "family": "infrared chalcogenide glasses", "design": {"base": "Se", "second": "Sb", "second_percent": 37, "third": null, "third_percent": 0, "fourth": null, "fourth_percent": 0}, "nominal_atomic_percent": {"Sb": 37.0, "Se": 63.0}, "method": "One cell of this glass. A learned potential (a NEP) made a melt of about 100 atoms at 1400 K. The DFT code then cooled it on r²SCAN+rVV10's own forces, from 1200 to 300 K at 14 K/ps under 0.3 GPa, at Γ, with large-core PAW datasets, a cutoff of 300 eV, a smearing of 0.15 eV, steps of 10 fs and a loose convergence of the electrons. It then relaxed the atoms and the volume at 0 K, with its usual datasets. One cell's values scatter about the glass's. The load was chosen to bring six trial glasses near their measured densities when a learned potential cooled them. So fast a quench leaves more disorder than a real glass has, and the composition may really crystallise or unmix. The DFT code calculated the cells in r²SCAN+rVV10 at Γ, without spin. A cell counts as relaxed if no force is over 0.15 eV/Å. A learned potential proposes how the ions follow a strain or a field, and directions in which it slides are pinned. That can leave one cell's modulus a fifth too high. The moduli are Voigt's averages, an upper bound. Neighbours are counted within 0.4 Å of the sum of their covalent radii but not across four-membered rings, and their means are over the atoms. The mean bond length averages each kind of bond's median. The formation energy is from the elements' crystals, in the same build and at the same cutoff but on their own k-meshes, with no correction. The electrons' responses are plain r²SCAN's. ε∞ and the Born charges are by perturbation theory, on a shifted 2×2×2 mesh. The spectrum is the DFT code's, of independent electrons on a 2×2×2 mesh, with the empty bands raised by HSE06's shift. Tauc's line is fitted where α is 100,000 to 400,000 per cm. The index is at 1550 nm, from that spectrum alone. The index leaves out the defects' absorption, below the Tauc gap or under 0.25 eV in r²SCAN. From that cut up to the foot of the range of Tauc's fit, or to 0.2 eV above the cut if that is higher, ε₂ is capped by a curve of Tauc's form, (1 − cut/E)², which is scaled to meet the spectrum there, so that ε₂ falls to zero with no step. That shape is a choice. The cut, and the share of ε₂ that the cap keeps, are the whole glass's. A nearly gapless cell's index can be a fifth from the others'. In plain r²SCAN this cell's gap is 1.11 eV at Γ, but 0.98 eV on the spectrum's mesh, so a gap at Γ overstates its band gap.", "check_against_measurements": "None of these values has been checked against measurements.", "atoms_in_the_cell": {"Sb": 38, "Se": 64}, "density_g_per_cm3": 5.047, "youngs_modulus_gpa": null, "mean_coordination": 2.471, "mean_bond_length_angstrom": 2.611, "formation_energy_ev_per_atom": -0.16, "static_dielectric_constant": 21.711, "refractive_index": 3.137, "tauc_gap_ev": 1.422, "bulk_modulus_gpa": null, "shear_modulus_gpa": null, "electronic_dielectric_constant": 9.914, "hse06_gap_between_levels_at_gamma_ev": 1.456, "failures": [], "structure_relaxed_by_dft": {"cubic_cell_side_angstrom": 14.714, "positions_angstrom": {"Sb": [[4.775, 2.772, 10.718], [11.491, 2.243, 7.298], [0.189, 8.917, 13.228], [8.076, 5.436, 12.623], [7.33, 8.222, 4.486], [6.277, 0.706, 1.344], [10.001, 7.235, 8.241], [6.289, 8.875, 12.31], [1.006, 9.368, 9.207], [8.212, 10.902, 0.713], [11.952, 8.808, 10.256], [13.633, 13.785, 5.85], [4.07, 7.629, 6.284], [2.543, 12.689, 13.58], [11.18, 8.848, 4.742], [12.791, 12.636, 9.261], [3.402, 2.577, 2.345], [0.319, 5.184, 10.753], [12.86, 5.393, 4.46], [2.472, 11.779, 5.657], [5.79, 0.32, 5.746], [11.461, 12.879, 1.768], [9.671, 13.426, 4.954], [0.577, 3.504, 13.927], [13.464, 5.665, 0.016], [8.509, 13.648, 11.923], [9.007, 11.178, 8.341], [14.093, 1.603, 2.513], [0.94, 0.132, 11.102], [5.283, 3.852, 6.773], [4.21, 13.596, 9.177], [9.075, 5.765, 1.814], [0.277, 10.563, 3.054], [12.058, 12.791, 13.027], [10.862, 4.21, 10.333], [5.613, 7.627, 0.893], [1.239, 4.821, 6.912], [10.387, 2.584, 0.785]], "Se": [[3.317, 4.587, 5.238], [10.517, 1.745, 9.612], [5.722, 12.829, 4.267], [10.212, 14.601, 13.602], [0.238, 6.658, 5.428], [10.822, 10.816, 0.19], [5.447, 11.608, 10.371], [0.702, 11.174, 14.574], [1.128, 7.48, 0.836], [6.5, 14.122, 8.071], [12.036, 11.54, 3.87], [11.286, 13.945, 7.476], [6.92, 5.894, 3.412], [11.407, 10.201, 7.949], [8.167, 8.447, 14.115], [8.697, 5.203, 9.142], [13.997, 2.978, 11.72], [14.277, 4.317, 2.544], [2.878, 10.505, 3.48], [8.953, 13.357, 2.372], [7.998, 8.808, 8.759], [5.684, 6.313, 12.132], [14.667, 2.913, 5.528], [4.311, 0.296, 11.396], [7.492, 4.361, 0.25], [12.157, 0.812, 3.968], [0.993, 0.07, 13.696], [7.177, 2.341, 9.881], [0.4, 13.113, 8.163], [10.333, 11.882, 11.258], [8.257, 0.916, 5.356], [12.803, 1.536, 0.29], [1.807, 12.358, 11.1], [12.535, 7.512, 2.964], [8.306, 11.375, 5.821], [13.735, 7.757, 8.71], [2.156, 5.057, 12.557], [13.599, 10.539, 11.33], [10.19, 3.767, 3.118], [4.428, 9.372, 14.037], [7.82, 2.837, 12.105], [3.659, 4.664, 0.815], [12.994, 14.562, 11.1], [9.759, 6.694, 5.72], [5.837, 6.248, 7.624], [4.586, 13.714, 2.387], [14.098, 1.442, 7.294], [3.06, 6.67, 1.959], [4.952, 9.994, 7.05], [12.453, 4.571, 8.294], [4.154, 1.518, 0.06], [2.033, 8.477, 11.466], [9.271, 9.055, 3.003], [2.537, 7.286, 8.368], [0.606, 13.18, 2.478], [3.563, 2.684, 8.409], [6.985, 12.271, 13.478], [11.017, 4.688, 14.151], [5.875, 2.522, 3.187], [4.305, 9.845, 9.353], [13.242, 6.567, 12.119], [1.478, 14.069, 4.488], [5.848, 9.488, 2.64], [0.071, 10.745, 5.668]]}}, "notes_on_the_results": {"why_null": "Values of youngs_modulus_gpa, bulk_modulus_gpa and shear_modulus_gpa that aren't known to be sound are left out."}, "run_times": ["melt and quench on a learned NEP in LAMMPS, and an anneal on PET-MAD-S 1.6, of which only 4 hot melts are used here, 6 runs (98 to 102 atoms): 1,188 to 1,775 s each on 4 vCPUs (AMD EPYC).", "r²SCAN+rVV10 dynamics in the DFT code, for one of a quench's four stages, 16 runs (98 to 102 atoms): 153 to 202 s each on one H100.", "r²SCAN+rVV10 relaxation, 4 runs (98 to 102 atoms): 79 to 129 s each on 8 vCPUs (AMD EPYC, Intel Xeon).", "r²SCAN optical spectrum and HSE06 levels in the DFT code, 4 runs (98 to 102 atoms): 116 to 170 s each on 16 vCPUs (AMD EPYC).", "r²SCAN+rVV10 elastic constants in the DFT code, with the ions' moves proposed by the learned potential PET-MAD-S 1.6, 4 runs (98 to 102 atoms): 195 to 270 s each on 16 vCPUs (AMD EPYC, Intel Xeon).", "r²SCAN response to a field in the DFT code, 4 runs (98 to 102 atoms): 21 to 28 s each on one H100.", "r²SCAN+rVV10 force constants in the DFT code, along moves proposed by the learned potential PET-MAD-S 1.6, 4 runs (98 to 102 atoms): 179 to 250 s each on 16 vCPUs (AMD EPYC, Intel Xeon)."]}